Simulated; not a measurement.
{"material": "TaNi₃ on SiGe(001)", "family": "metallic compounds on silicon and germanium", "design": {"semiconductor": "SiGe", "face": "(001)", "contact": "TaNi3"}, "name": "TaNi₃ on SiGe(001)", "semiconductor": "SiGe", "semiconductor_face": "(001)", "contact": "TaNi3", "contact_structure": "relaxed from COD 1522612", "contact_space_group": "I4/mmm", "spin": "none, so any magnetic order is left out", "terminating_element": null, "segregated_element": null, "method": "Periodic cells of alternating semiconductor and contact, each with two interfaces and its own orientation of the contact, which takes the strain. The learned potential PET-MAD chose each cell's endings and arrangement. Our DFT code then relaxed all but the semiconductor's middle in r²SCAN (PAW, 480 eV). A barrier joins r²SCAN's Fermi level to the bulk's HSE06 band edges through the electrostatic potential in that middle, with spin–orbit coupling in the valence edge. It and the interface energy are means of the cell's two interfaces. The interface energy is against the bulk semiconductor and the strained contact, whose strain energy is the learned potential's, at the chemical potentials given, which are in the middle of any range that is left free, and against the pure element for any added atoms. That with no reservoir has each cell at the potentials that favour it least, of those that the two crystals allow. A relaxation has settled once its forces are under 0.12 eV/Å and the next step promises under 0.03 eV, or once they are under 0.35 eV/Å and two steps have gained under 0.03 eV.", "check_against_measurements": {"summary": "This method failed its comparison with measurements on such contacts. Against published barriers of 12 compound contacts on Si and Ge, half of them sputtered nitrides and most with one reading, it was 0.30 eV off (root mean square). The difference between two contacts was 0.36 eV off, which is worse than the 0.26 eV of predicting none, and had the right sign in only 7 of 18 pairs that differ by 0.2 eV or more. Three of the nitrides, including the worst miss, had an amorphous layer at the interface, which the calculation lacks, but it fails without them too. SiGe and interface energies are unchecked. So these values are this method's, and aren't known to be a real contact's.", "properties": {}}, "notes": ["every interface is clean and at 0 K; the search lets the outer 3 to 4 Å of each crystal mix, which for a reactive metal can take up most or all of the contact, as that may be only 11 Å thick", "the search is short and can miss the lowest arrangement, and the barriers have no image lowering or band bending", "the k-mesh is shifted to leave out the zone's centre, so states at a band's very edge aren't sampled; a negative barrier means that the Fermi level lies in the band, and its size is rough", "VASP supplied the band edges' small steps from the k-mesh to the true extrema, and the spin–orbit shift", "SiGe is an ordered crystal, which stands for the alloy with equal parts"], "caution": "Some of these results are doubtful; see the notes after them.", "electron_barrier_eV": 0.67, "hole_barrier_eV": 0.36, "hse06_band_gap_eV": 1.03, "interface_energy_J_per_m2": 0.66, "interface_energy_with_no_reservoir_J_per_m2": 0.92, "values_are": "means over the cells", "cells_without_a_result": 0, "barrier_standard_error_eV": 0.1, "barrier_standard_error_is": "from the 0.14 eV by which such a contact's cells usually scatter", "chemical_potentials_against_the_elements_eV": {"Si": 0.01, "Ge": 0.01, "Ta": -0.7, "Ni": -0.22}, "cells": [{"contact_face": "(001)", "contact_strains_percent": [-2.6, -2.6], "area_angstrom2": 61.5, "formula": "Ge33Ni54Si37Ta15", "electron_barrier_eV": 0.58, "hole_barrier_eV": 0.45, "interface_energy_J_per_m2": 0.77, "depth_of_the_deepest_atom_whose_bonding_differs_from_the_bulks_angstrom": 5.6, "k_mesh": [4, 4, 1], "largest_force_eV_per_angstrom": 0.04, "relaxation_settled": true, "thickest_mixed_layer_angstrom": 3.6, "contact_atoms": 69, "contact_atoms_over_3.6_angstrom_from_the_semiconductors": 37, "structure_from_the_learned_potential": {"lattice_angstrom": [[7.841, 0.0, 0.0], [0.0, 7.841, 0.0], [1.987, -2.555, 36.03]], "species": ["Ni", "Ni", "Ni", "Ni", "Ta", "Ta", "Ni", "Ta", "Ta", "Ta", "Ni", "Si", "Si", "Si", "Ni", "Si", "Ni", "Ni", "Ni", "Ni", "Ni", "Ge", "Si", "Ge", "Si", "Ge", "Si", "Si", "Ni", "Ge", "Ge", "Ge", "Ge", "Si", "Si", "Si", "Si", "Ge", "Ge", "Ge", "Ge", "Si", "Si", "Si", "Si", "Ge", "Ge", "Ge", "Ge", "Si", "Si", "Si", "Si", "Ge", "Ge", "Ge", "Ge", "Si", "Si", "Si", "Si", "Ge", "Ge", "Ge", "Ge", "Si", "Si", "Si", "Si", "Ge", "Ge", "Ge", "Ge", "Si", "Si", "Si", "Si", "Ge", "Ge", "Ge", "Ge", "Ni", "Si", "Ge", "Ge", "Si", "Si", "Si", "Si", "Ni", "Ni", "Ni", "Ni", "Ni", "Ni", "Ni", "Ni", "Ni", "Ni", "Ni", "Ni", "Ni", "Ni", "Ni", "Ta", "Ta", "Ta", "Ta", "Ta", "Ni", "Ni", "Ni", "Ni", "Ni", "Ni", "Ni", "Ni", "Ni", "Ni", "Ni", "Ni", "Ni", "Ni", "Ni", "Ta", "Ta", "Ta", "Ta", "Ta", "Ni", "Ni", "Ni", "Ni", "Ni", "Ni", "Ni", "Ni", "Ni", "Ni"], "cartesian_positions_angstrom": [[3.851, 0.558, -14.265], [7.036, 2.113, -14.169], [2.428, 3.713, -14.092], [0.724, 6.907, -13.967], [7.847, 4.517, -13.999], [3.091, 6.094, -13.961], [5.443, 5.245, -13.928], [4.737, 2.797, -13.903], [6.155, 7.661, -13.891], [1.574, 1.375, -13.771], [7.85, 2.72, -12.064], [3.846, 0.268, -12.022], [1.718, 4.131, -11.974], [6.119, 4.194, -11.955], [3.875, 4.515, -12.021], [7.87, 7.756, -11.807], [2.003, 6.462, -11.592], [5.898, 1.266, -11.535], [5.78, 6.484, -11.53], [1.858, 1.227, -11.15], [7.812, 5.024, -10.647], [3.908, 2.507, -10.704], [3.887, 6.02, -10.367], [0.04, 2.544, -9.847], [6.087, 5.872, -9.251], [1.652, 5.924, -9.158], [5.726, 1.859, -9.113], [2.149, 1.893, -8.938], [3.973, 5.435, -8.22], [5.859, 3.872, -7.727], [5.898, 7.754, -7.71], [2.029, 3.896, -7.63], [1.916, 7.802, -7.578], [3.963, 3.952, -6.226], [3.938, -0.059, -6.286], [-0.003, 3.929, -6.293], [-0.046, 0.014, -6.227], [3.921, 5.881, -4.852], [3.921, 1.96, -4.852], [0.0, 5.881, -4.852], [0.0, 1.96, -4.852], [5.881, 1.96, -3.465], [5.881, 5.881, -3.465], [1.96, 1.96, -3.465], [1.96, 5.881, -3.465], [5.881, 3.921, -2.079], [5.881, 0.0, -2.079], [1.96, 3.921, -2.079], [1.96, 0.0, -2.079], [0.0, 0.0, -0.693], [0.0, 3.921, -0.693], [3.921, 0.0, -0.693], [3.921, 3.921, -0.693], [0.0, 1.96, 0.693], [0.0, 5.881, 0.693], [3.921, 1.96, 0.693], [3.921, 5.881, 0.693], [1.96, 5.881, 2.079], [1.96, 1.96, 2.079], [5.881, 5.881, 2.079], [5.881, 1.96, 2.079], [1.96, 0.0, 3.465], [1.96, 3.921, 3.465], [5.881, 0.0, 3.465], [5.881, 3.921, 3.465], [3.921, 3.921, 4.852], [3.921, 0.0, 4.852], [7.841, 3.921, 4.852], [7.841, 0.0, 4.852], [3.918, 5.933, 6.225], [3.94, 1.912, 6.207], [7.74, 5.867, 6.282], [7.92, 1.966, 6.276], [1.926, 5.828, 7.533], [5.907, 1.998, 7.566], [2.054, 1.834, 7.712], [5.794, 6.038, 7.792], [5.133, 3.93, 8.745], [2.619, 3.903, 8.755], [1.936, 7.637, 9.07], [5.872, 0.249, 9.214], [5.9, 5.831, 10.436], [0.047, 7.725, 10.597], [3.545, 6.66, 10.753], [7.622, 2.551, 10.862], [0.225, 5.146, 11.003], [5.228, 3.543, 11.075], [2.556, 4.209, 11.096], [4.434, 1.154, 11.105], [4.302, 5.091, 12.494], [3.505, 2.711, 12.495], [1.925, 5.886, 12.523], [2.758, 0.36, 12.555], [0.409, 1.1, 12.579], [7.408, 6.668, 12.584], [5.134, 7.401, 12.597], [5.938, 1.938, 12.627], [1.131, 3.465, 12.637], [6.655, 4.33, 12.642], [2.75, 4.296, 14.384], [1.191, 7.418, 14.39], [4.331, 1.169, 14.397], [5.876, 5.86, 14.432], [7.453, 2.725, 14.454], [3.532, 6.663, 14.497], [1.97, 1.923, 14.501], [5.082, 3.516, 14.52], [6.684, 0.367, 14.533], [0.401, 5.09, 14.539], [4.31, 5.082, 16.365], [1.188, 3.508, 16.368], [5.887, 1.944, 16.371], [2.758, 0.375, 16.371], [7.46, 6.646, 16.387], [1.971, 5.868, 16.368], [6.664, 4.293, 16.375], [3.534, 2.726, 16.371], [0.41, 1.154, 16.381], [5.098, 7.431, 16.371], [3.536, 6.652, 18.277], [0.396, 5.078, 18.272], [5.098, 3.508, 18.282], [1.975, 1.942, 18.297], [6.677, 0.368, 18.268], [4.33, 1.162, 18.274], [1.2, 7.432, 18.285], [5.875, 5.853, 18.273], [2.736, 4.297, 18.268], [7.462, 2.719, 18.262], [5.097, 7.442, 20.164], [1.976, 5.854, 20.193], [6.677, 4.256, 20.156], [3.541, 2.742, 20.18], [0.392, 1.167, 20.186], [2.782, 0.372, 20.199], [7.462, 6.638, 20.127], [4.269, 5.078, 20.158], [1.164, 3.529, 20.207], [5.92, 1.931, 20.18]]}, "structure_relaxed_in_r2scan": {"lattice_angstrom": [[7.841, 0.0, 0.0], [0.0, 7.841, 0.0], [2.028, -2.45, 36.046]], "species": ["Ni", "Ni", "Ni", "Ni", "Ta", "Ta", "Ni", "Ta", "Ta", "Ta", "Ni", "Si", "Si", "Si", "Ni", "Si", "Ni", "Ni", "Ni", "Ni", "Ni", "Ge", "Si", "Ge", "Si", "Ge", "Si", "Si", "Ni", "Ge", "Ge", "Ge", "Ge", "Si", "Si", "Si", "Si", "Ge", "Ge", "Ge", "Ge", "Si", "Si", "Si", "Si", "Ge", "Ge", "Ge", "Ge", "Si", "Si", "Si", "Si", "Ge", "Ge", "Ge", "Ge", "Si", "Si", "Si", "Si", "Ge", "Ge", "Ge", "Ge", "Si", "Si", "Si", "Si", "Ge", "Ge", "Ge", "Ge", "Si", "Si", "Si", "Si", "Ge", "Ge", "Ge", "Ge", "Ni", "Si", "Ge", "Ge", "Si", "Si", "Si", "Si", "Ni", "Ni", "Ni", "Ni", "Ni", "Ni", "Ni", "Ni", "Ni", "Ni", "Ni", "Ni", "Ni", "Ni", "Ni", "Ta", "Ta", "Ta", "Ta", "Ta", "Ni", "Ni", "Ni", "Ni", "Ni", "Ni", "Ni", "Ni", "Ni", "Ni", "Ni", "Ni", "Ni", "Ni", "Ni", "Ta", "Ta", "Ta", "Ta", "Ta", "Ni", "Ni", "Ni", "Ni", "Ni", "Ni", "Ni", "Ni", "Ni", "Ni"], "cartesian_positions_angstrom": [[3.852, 0.482, -14.214], [7.034, 2.042, -14.021], [2.346, 3.586, -13.964], [0.708, 6.848, -13.877], [7.825, 4.494, -14.071], [3.091, 6.003, -13.887], [5.447, 5.188, -13.883], [4.715, 2.737, -13.947], [6.137, 7.597, -13.879], [1.617, 1.244, -13.735], [8.163, 2.899, -12.14], [3.89, 0.233, -11.981], [1.79, 4.523, -11.959], [6.209, 4.067, -11.983], [3.98, 4.22, -12.039], [7.801, 7.862, -11.797], [1.902, 6.7, -11.56], [5.998, 1.494, -11.576], [5.79, 6.466, -11.555], [1.852, 1.269, -11.106], [7.778, 5.028, -10.585], [3.895, 2.401, -10.592], [3.827, 5.915, -10.54], [0.04, 2.562, -9.933], [6.008, 5.855, -9.287], [1.664, 5.933, -9.178], [5.759, 1.851, -9.074], [2.082, 1.858, -8.885], [3.904, 5.149, -8.431], [5.855, 3.867, -7.733], [5.902, 7.723, -7.721], [1.979, 3.88, -7.622], [1.939, 7.758, -7.552], [3.938, 3.945, -6.224], [3.957, -0.046, -6.266], [-0.028, 3.941, -6.276], [-0.04, 0.009, -6.23], [3.921, 5.881, -4.852], [3.921, 1.96, -4.852], [0.0, 5.881, -4.852], [0.0, 1.96, -4.852], [5.881, 1.96, -3.465], [5.881, 5.881, -3.465], [1.96, 1.96, -3.465], [1.96, 5.881, -3.465], [5.881, 3.921, -2.079], [5.881, 0.0, -2.079], [1.96, 3.921, -2.079], [1.96, 0.0, -2.079], [0.0, 0.0, -0.693], [0.0, 3.921, -0.693], [3.921, 0.0, -0.693], [3.921, 3.921, -0.693], [0.0, 1.96, 0.693], [0.0, 5.881, 0.693], [3.921, 1.96, 0.693], [3.921, 5.881, 0.693], [1.96, 5.881, 2.079], [1.96, 1.96, 2.079], [5.881, 5.881, 2.079], [5.881, 1.96, 2.079], [1.96, 0.0, 3.465], [1.96, 3.921, 3.465], [5.881, 0.0, 3.465], [5.881, 3.921, 3.465], [3.921, 3.921, 4.852], [3.921, 0.0, 4.852], [7.841, 3.921, 4.852], [7.841, 0.0, 4.852], [3.93, 5.933, 6.236], [3.895, 1.914, 6.198], [7.755, 5.868, 6.274], [7.902, 1.955, 6.273], [1.927, 5.847, 7.543], [5.866, 1.971, 7.535], [2.021, 1.829, 7.722], [5.819, 6.006, 7.773], [5.099, 3.891, 8.727], [2.591, 3.906, 8.754], [1.896, 7.643, 9.109], [5.84, 0.264, 9.215], [5.875, 5.865, 10.208], [-0.032, 7.773, 10.616], [3.568, 6.711, 10.773], [7.686, 2.638, 10.867], [0.204, 5.192, 10.934], [5.261, 3.582, 11.068], [2.583, 4.246, 11.103], [4.423, 1.212, 11.13], [4.344, 5.123, 12.478], [3.546, 2.768, 12.53], [1.942, 5.892, 12.527], [2.805, 0.403, 12.599], [0.42, 1.136, 12.596], [7.439, 6.678, 12.584], [5.16, 7.446, 12.608], [5.958, 1.972, 12.626], [1.171, 3.498, 12.673], [6.706, 4.324, 12.657], [2.781, 4.338, 14.42], [1.226, 7.444, 14.395], [4.362, 1.203, 14.43], [5.901, 5.887, 14.429], [7.477, 2.753, 14.47], [3.569, 6.696, 14.494], [1.996, 1.954, 14.521], [5.11, 3.55, 14.534], [6.715, 0.389, 14.533], [0.425, 5.123, 14.539], [4.335, 5.114, 16.383], [1.208, 3.538, 16.396], [5.91, 1.968, 16.394], [2.788, 0.402, 16.394], [7.487, 6.675, 16.408], [2.0, 5.899, 16.384], [6.689, 4.321, 16.394], [3.557, 2.759, 16.394], [0.437, 1.179, 16.402], [5.128, 7.459, 16.388], [3.568, 6.678, 18.328], [0.418, 5.104, 18.309], [5.124, 3.538, 18.311], [1.998, 1.975, 18.347], [6.698, 0.389, 18.321], [4.35, 1.191, 18.296], [1.231, 7.456, 18.299], [5.902, 5.882, 18.296], [2.763, 4.334, 18.287], [7.478, 2.74, 18.284], [5.109, 7.461, 20.212], [2.012, 5.897, 20.238], [6.691, 4.276, 20.199], [3.59, 2.787, 20.213], [0.417, 1.184, 20.215], [2.796, 0.391, 20.246], [7.501, 6.661, 20.167], [4.316, 5.099, 20.198], [1.185, 3.589, 20.223], [5.919, 1.952, 20.24]]}}, {"contact_face": "(110)", "contact_strains_percent": [5.8, 2.7], "area_angstrom2": 61.5, "formula": "Ge32Ni53Si37Ta15", "electron_barrier_eV": 0.76, "hole_barrier_eV": 0.28, "interface_energy_J_per_m2": 0.55, "k_mesh": [4, 4, 1], "largest_force_eV_per_angstrom": 0.068, "relaxation_settled": true, "thickest_mixed_layer_angstrom": 0.3, "contact_atoms": 68, "contact_atoms_over_3.6_angstrom_from_the_semiconductors": 42, "structure_from_the_learned_potential": {"lattice_angstrom": [[-7.841, 0.0, 0.0], [-3.921, -7.841, 0.0], [0.032, 3.621, 36.941]], "species": ["Ni", "Ni", "Ni", "Ni", "Ni", "Ni", "Ta", "Ta", "Ta", "Ni", "Ni", "Ni", "Ni", "Ni", "Ni", "Ni", "Ni", "Ni", "Si", "Si", "Si", "Si", "Si", "Ge", "Ge", "Ge", "Ge", "Si", "Si", "Si", "Si", "Ge", "Ge", "Ge", "Ge", "Si", "Si", "Si", "Si", "Ge", "Ge", "Ge", "Ge", "Si", "Si", "Si", "Si", "Ge", "Ge", "Ge", "Ge", "Si", "Si", "Si", "Si", "Ge", "Ge", "Ge", "Ge", "Si", "Si", "Si", "Si", "Ge", "Ge", "Ge", "Ge", "Si", "Si", "Si", "Si", "Ge", "Ge", "Ge", "Ge", "Si", "Si", "Si", "Si", "Ge", "Ge", "Ge", "Ge", "Ni", "Ni", "Si", "Si", "Si", "Si", "Ni", "Ni", "Ni", "Ni", "Ni", "Ni", "Ni", "Ni", "Ta", "Ta", "Ni", "Ta", "Ni", "Ni", "Ni", "Ni", "Ni", "Ni", "Ta", "Ta", "Ta", "Ni", "Ni", "Ni", "Ni", "Ni", "Ni", "Ni", "Ni", "Ni", "Ta", "Ta", "Ta", "Ni", "Ni", "Ni", "Ni", "Ni", "Ni", "Ni", "Ni", "Ni", "Ta", "Ta", "Ta", "Ni", "Ni", "Ni"], "cartesian_positions_angstrom": [[-1.995, -1.959, -15.528], [-5.911, -1.957, -15.529], [-5.928, -4.576, -15.47], [-5.93, -7.186, -15.48], [-9.814, -4.577, -15.466], [-9.813, -7.184, -15.477], [-3.957, -3.254, -14.306], [-7.878, -0.663, -14.318], [-7.865, -5.879, -14.218], [-3.954, -0.678, -14.259], [-7.873, -3.238, -14.247], [-3.952, -5.88, -14.07], [-1.997, -1.963, -13.087], [-5.922, -1.949, -13.089], [-5.915, -7.279, -13.007], [-5.916, -4.478, -12.999], [-9.811, -4.492, -12.993], [-9.812, -7.265, -13.001], [-3.957, -0.29, -12.076], [-7.879, -3.629, -12.066], [-3.937, -4.06, -11.776], [-3.937, -7.694, -11.785], [-9.132, -5.883, -11.34], [-6.678, -5.882, -11.252], [-3.926, -2.02, -10.408], [-7.848, -1.89, -10.41], [-3.92, -5.879, -10.161], [-1.966, -1.952, -9.039], [-5.888, -1.96, -9.04], [-9.703, -5.879, -9.044], [-5.93, -5.879, -8.969], [-9.77, -3.913, -7.66], [-5.849, -0.003, -7.66], [-5.911, -3.9, -7.629], [-1.99, -0.016, -7.628], [-3.914, -7.829, -6.266], [-7.85, -7.846, -6.228], [-7.85, -3.914, -6.228], [-3.914, -3.931, -6.267], [-3.921, -5.881, -4.852], [-7.841, -5.881, -4.852], [-7.841, -1.96, -4.852], [-3.921, -1.96, -4.852], [-5.881, -1.96, -3.465], [-1.96, -1.96, -3.465], [-5.881, -5.881, -3.465], [-9.802, -5.881, -3.465], [-9.802, -7.841, -2.079], [-5.881, -7.841, -2.079], [-5.881, -3.921, -2.079], [-1.96, -3.921, -2.079], [-3.921, -3.921, -0.693], [-7.841, -3.921, -0.693], [0.0, 0.0, -0.693], [-3.921, 0.0, -0.693], [-3.921, -1.96, 0.693], [-7.841, -1.96, 0.693], [-3.921, -5.881, 0.693], [-7.841, -5.881, 0.693], [-9.802, -5.881, 2.079], [-5.881, -5.881, 2.079], [-5.881, -1.96, 2.079], [-1.96, -1.96, 2.079], [-1.96, -3.921, 3.465], [-5.881, -3.921, 3.465], [-9.802, -7.841, 3.465], [-5.881, -7.841, 3.465], [-7.841, -7.841, 4.852], [-3.921, -7.841, 4.852], [-3.921, -3.921, 4.852], [-7.841, -3.921, 4.852], [-7.839, -5.881, 6.272], [-3.919, -5.884, 6.261], [-3.919, -1.951, 6.222], [-7.84, -1.971, 6.222], [-1.962, -1.955, 7.602], [-5.877, -1.955, 7.602], [-5.866, -5.903, 7.69], [-9.813, -5.905, 7.689], [-5.791, -3.884, 9.019], [-2.053, -3.885, 9.019], [-5.878, -0.051, 9.079], [-1.962, -0.051, 9.08], [-3.924, -4.871, 10.242], [-3.921, -0.324, 10.31], [-7.846, -3.64, 10.398], [-7.839, -5.975, 10.579], [-3.925, -2.58, 10.579], [-3.922, -7.319, 10.558], [-5.83, -3.534, 11.492], [-2.021, -3.534, 11.493], [-6.004, -0.893, 11.523], [-1.84, -0.896, 11.524], [-9.898, -6.231, 11.57], [-5.788, -6.235, 11.572], [-7.846, -4.845, 12.595], [-3.924, -2.163, 12.752], [-3.924, -4.867, 12.763], [-7.844, -2.249, 12.768], [-3.922, -7.522, 12.812], [-7.844, -7.482, 12.846], [-1.96, -3.555, 13.98], [-5.883, -3.554, 13.979], [-5.882, -0.952, 14.016], [-1.962, -0.952, 14.015], [-9.81, -6.177, 14.015], [-5.875, -6.178, 14.016], [-3.923, -7.48, 15.274], [-7.843, -4.864, 15.171], [-3.923, -2.263, 15.262], [-7.843, -7.476, 15.28], [-3.923, -4.861, 15.239], [-7.844, -2.257, 15.251], [-5.888, -6.168, 16.481], [-1.952, -3.563, 16.473], [-5.88, -0.956, 16.501], [-1.962, -0.956, 16.502], [-9.796, -6.168, 16.481], [-5.89, -3.562, 16.473], [-7.842, -2.26, 17.742], [-7.842, -7.487, 17.733], [-3.922, -4.862, 17.704], [-3.922, -2.256, 17.768], [-3.922, -7.486, 17.737], [-7.843, -4.866, 17.693], [-1.964, -0.961, 18.989], [-9.803, -6.175, 18.952], [-5.874, -3.556, 18.971], [-1.966, -3.556, 18.973], [-5.875, -0.961, 18.988], [-5.879, -6.176, 18.953], [-7.842, -4.865, 20.179], [-3.92, -2.259, 20.317], [-3.921, -7.492, 20.203], [-3.921, -4.862, 20.176], [-7.841, -2.258, 20.255], [-7.841, -7.493, 20.19]]}, "structure_relaxed_in_r2scan": {"lattice_angstrom": [[-7.841, 0.0, 0.0], [-3.921, -7.841, 0.0], [0.027, 3.62, 36.909]], "species": ["Ni", "Ni", "Ni", "Ni", "Ni", "Ni", "Ta", "Ta", "Ta", "Ni", "Ni", "Ni", "Ni", "Ni", "Ni", "Ni", "Ni", "Ni", "Si", "Si", "Si", "Si", "Si", "Ge", "Ge", "Ge", "Ge", "Si", "Si", "Si", "Si", "Ge", "Ge", "Ge", "Ge", "Si", "Si", "Si", "Si", "Ge", "Ge", "Ge", "Ge", "Si", "Si", "Si", "Si", "Ge", "Ge", "Ge", "Ge", "Si", "Si", "Si", "Si", "Ge", "Ge", "Ge", "Ge", "Si", "Si", "Si", "Si", "Ge", "Ge", "Ge", "Ge", "Si", "Si", "Si", "Si", "Ge", "Ge", "Ge", "Ge", "Si", "Si", "Si", "Si", "Ge", "Ge", "Ge", "Ge", "Ni", "Ni", "Si", "Si", "Si", "Si", "Ni", "Ni", "Ni", "Ni", "Ni", "Ni", "Ni", "Ni", "Ta", "Ta", "Ni", "Ta", "Ni", "Ni", "Ni", "Ni", "Ni", "Ni", "Ta", "Ta", "Ta", "Ni", "Ni", "Ni", "Ni", "Ni", "Ni", "Ni", "Ni", "Ni", "Ta", "Ta", "Ta", "Ni", "Ni", "Ni", "Ni", "Ni", "Ni", "Ni", "Ni", "Ni", "Ta", "Ta", "Ta", "Ni", "Ni", "Ni"], "cartesian_positions_angstrom": [[-1.988, -1.957, -15.518], [-5.906, -1.952, -15.521], [-5.92, -4.582, -15.468], [-5.92, -7.172, -15.476], [-9.812, -4.585, -15.462], [-9.813, -7.171, -15.475], [-3.952, -3.238, -14.288], [-7.872, -0.675, -14.3], [-7.86, -5.879, -14.254], [-3.931, -0.68, -14.267], [-7.866, -3.233, -14.253], [-3.95, -5.879, -14.094], [-1.988, -1.969, -13.071], [-5.91, -1.942, -13.085], [-5.917, -7.273, -12.998], [-5.909, -4.482, -12.991], [-9.81, -4.506, -12.985], [-9.819, -7.252, -12.992], [-3.969, -0.293, -12.09], [-7.879, -3.631, -12.079], [-3.934, -4.079, -11.768], [-3.941, -7.685, -11.774], [-9.108, -5.888, -11.336], [-6.688, -5.877, -11.254], [-3.929, -2.031, -10.421], [-7.851, -1.886, -10.419], [-3.926, -5.884, -10.121], [-1.968, -1.956, -9.031], [-5.888, -1.963, -9.032], [-9.712, -5.883, -9.027], [-5.938, -5.882, -8.955], [-9.773, -3.911, -7.652], [-5.853, -0.011, -7.65], [-5.913, -3.895, -7.622], [-1.994, -0.024, -7.62], [-3.916, -7.829, -6.261], [-7.851, -7.85, -6.224], [-7.85, -3.912, -6.226], [-3.915, -3.933, -6.262], [-3.921, -5.881, -4.852], [-7.841, -5.881, -4.852], [-7.841, -1.96, -4.852], [-3.921, -1.96, -4.852], [-5.881, -1.96, -3.465], [-1.96, -1.96, -3.465], [-5.881, -5.881, -3.465], [-9.802, -5.881, -3.465], [-9.802, -7.841, -2.079], [-5.881, -7.841, -2.079], [-5.881, -3.921, -2.079], [-1.96, -3.921, -2.079], [-3.921, -3.921, -0.693], [-7.841, -3.921, -0.693], [0.0, 0.0, -0.693], [-3.921, 0.0, -0.693], [-3.921, -1.96, 0.693], [-7.841, -1.96, 0.693], [-3.921, -5.881, 0.693], [-7.841, -5.881, 0.693], [-9.802, -5.881, 2.079], [-5.881, -5.881, 2.079], [-5.881, -1.96, 2.079], [-1.96, -1.96, 2.079], [-1.96, -3.921, 3.465], [-5.881, -3.921, 3.465], [-9.802, -7.841, 3.465], [-5.881, -7.841, 3.465], [-7.841, -7.841, 4.852], [-3.921, -7.841, 4.852], [-3.921, -3.921, 4.852], [-7.841, -3.921, 4.852], [-7.842, -5.88, 6.266], [-3.921, -5.885, 6.258], [-3.918, -1.948, 6.227], [-7.839, -1.974, 6.239], [-1.968, -1.949, 7.624], [-5.869, -1.951, 7.625], [-5.872, -5.908, 7.681], [-9.812, -5.906, 7.683], [-5.764, -3.895, 9.035], [-2.072, -3.892, 9.037], [-5.912, -0.04, 9.094], [-1.945, -0.039, 9.094], [-3.92, -4.872, 10.263], [-3.928, -0.294, 10.297], [-7.839, -3.613, 10.403], [-7.84, -5.95, 10.573], [-3.914, -2.545, 10.573], [-3.924, -7.319, 10.564], [-5.815, -3.546, 11.483], [-2.022, -3.551, 11.478], [-5.963, -0.894, 11.532], [-1.877, -0.884, 11.525], [-9.88, -6.233, 11.585], [-5.799, -6.218, 11.588], [-7.841, -4.837, 12.603], [-3.924, -2.162, 12.766], [-3.918, -4.866, 12.763], [-7.841, -2.221, 12.745], [-3.923, -7.514, 12.814], [-7.844, -7.477, 12.824], [-1.952, -3.554, 13.972], [-5.888, -3.552, 13.971], [-5.882, -0.945, 14.016], [-1.96, -0.942, 14.012], [-9.808, -6.174, 14.023], [-5.873, -6.172, 14.022], [-3.922, -7.479, 15.266], [-7.841, -4.863, 15.171], [-3.92, -2.26, 15.245], [-7.838, -7.484, 15.269], [-3.921, -4.856, 15.234], [-7.845, -2.253, 15.226], [-5.886, -6.17, 16.47], [-1.952, -3.564, 16.46], [-5.88, -0.954, 16.49], [-1.961, -0.956, 16.496], [-9.796, -6.172, 16.478], [-5.888, -3.56, 16.466], [-7.839, -2.26, 17.717], [-7.839, -7.489, 17.719], [-3.922, -4.862, 17.69], [-3.92, -2.256, 17.748], [-3.919, -7.486, 17.723], [-7.844, -4.864, 17.682], [-1.962, -0.959, 18.964], [-9.801, -6.174, 18.932], [-5.879, -3.556, 18.948], [-1.961, -3.552, 18.949], [-5.879, -0.959, 18.968], [-5.88, -6.174, 18.937], [-7.84, -4.868, 20.158], [-3.92, -2.255, 20.287], [-3.922, -7.482, 20.182], [-3.909, -4.863, 20.158], [-7.842, -2.254, 20.216], [-7.846, -7.487, 20.173]]}}], "notes_on_the_results": {"notes": ["in 1 of its 2 cells the two crystals have mixed, so the interface isn't abrupt: the barrier there is that of the mixed layer found, and not of the contact's own crystal and face, and the interface energy includes the heat of that reaction, as far as this thin cell and short search let it go", "the search could add or remove atoms at the chemical potentials given, as if from a reservoir, and the interface energy includes what that gained; had the two crystals been their only source, with pure elements left over, the same cells would give 0.92 J/m², or less if those elements reacted in turn"]}, "run_times": ["structure search with the learned potential PET-MAD, 2 runs (137 to 139 atoms): 774 to 918 s each on 16 vCPUs (AMD EPYC).", "r²SCAN relaxation in our DFT code, 2 runs (137 to 139 atoms): 304 to 438 s each on 16 vCPUs (Intel Xeon).", "r²SCAN single point in our DFT code (139 atoms): 1,579 s on 16 vCPUs (Intel Xeon).", "r²SCAN single point in our DFT code (137 atoms): 439 s on 16 vCPUs (Intel Xeon)."]}